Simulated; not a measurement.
{"formula": "Y2Zn12Al5", "space_group": "R-3m", "property": "Bader charges", "method": {"name": "r²SCAN, with Bader's analysis of the density", "program": "our DFT code", "known_error": "In our tests on over 100 crystals, our DFT code's and VASP's mean charges of an element differed by 0.01 e in the median, and by about 0.3 e at most, in perchlorates, where our DFT code's match a calculation with all the electrons."}, "notes": ["Sites are numbered by element in the order of the structure's list, and are given only where an element's atoms differ by 0.05 e or more.", "A Bader charge is not an oxidation state: in a salt it's usually smaller, and in an alloy it also counts how the atoms share the space.", "Our own script averages the atoms' charges, and gives any maximum of the density on a bond between two like atoms of a non-metal or metalloid to those atoms.", "Electrons between the atoms, as in an electride, count as an atom's unless the density has a maximum there."], "values": {"mean_charges_e": {"Y": 1.6, "Zn": -0.49, "Al": 0.53}, "charges_of_unlike_sites_e": {"Zn1": -0.52, "Zn2": -0.46, "Al1": 0.12, "Al2": 0.81}, "mean_basin_volumes_Å3": {"Y": 16.7, "Zn": 17.1, "Al": 13.3}}, "structure": {"cell": {"a": 8.973, "c": 13.142}, "sites": [["Y", "6c", 0, 0, 0.334], ["Zn", "18f", 0.2989, 0, 0], ["Zn", "18h", 0.1613, 0.8387, 0.4855], ["Al", "6c", 0, 0, 0.0994], ["Al", "9d", 0.5, 0, 0.5]], "relaxed_in": "r²SCAN", "starting_structure": "a calculated one from the Alexandria database"}, "ground_state": {"method": "r²SCAN", "program": "our DFT code", "energy_above_hull_meV_per_atom": 49, "magnetic_order": "none"}, "run_times": {"this_property": ["Our DFT code, r²SCAN single point with Bader charges (19 atoms, 400 k-points): 19 s on 16 vCPUs (AMD EPYC)."]}}